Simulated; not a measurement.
{"formula": "C8H16Au2N8Pt", "space_group": "P-1", "property": "Bader charges", "method": {"name": "r²SCAN+rVV10, with Bader's analysis of the density", "program": "our DFT code", "known_error": "In our tests on over 100 crystals, our DFT code's and VASP's mean charges of an element differed by 0.01 e in the median, and by about 0.3 e at most, in perchlorates, where our DFT code's match a calculation with all the electrons."}, "notes": ["Sites are numbered by element in the order of the structure's list, and are given only where an element's atoms differ by 0.05 e or more.", "A Bader charge is not an oxidation state: in a salt it's usually smaller, and in an alloy it also counts how the atoms share the space.", "Our own script averages the atoms' charges, and gives any maximum of the density on a bond between two like atoms of a non-metal or metalloid to those atoms.", "The values leave out spin–orbit coupling.", "The remaining notes are on the crystal's structure and ground state.", "With spin–orbit coupling a gap in r²SCAN+rVV10 is usually too narrow, so it needn't be nearer the real one than the gap without."], "caution": "The crystal's structure or ground state is in some doubt; see the notes after the results.", "structure": {"cell": {"a": 6.246, "b": 6.871, "c": 8.928, "alpha": 87.69, "beta": 78.49, "gamma": 74.81}, "sites": [["Pt", "1a", 0, 0, 0], ["Au", "1d", 0.5, 0, 0], ["Au", "1h", 0.5, 0.5, 0.5], ["C", "2i", 0.0435, 0.8165, 0.2964], ["C", "2i", 0.1545, 0.9998, 0.6725], ["C", "2i", 0.3367, 0.3523, 0.3975], ["C", "2i", 0.403, 0.2781, 0.9279], ["N", "2i", 0.0674, 0.7497, 0.136], ["N", "2i", 0.1113, 0.8518, 0.7926], ["N", "2i", 0.2384, 0.2688, 0.336], ["N", "2i", 0.3369, 0.4402, 0.8836], ["H", "2i", -0.0136, 0.793, 0.768], ["H", "2i", 0.0208, 0.6956, 0.3756], ["H", "2i", 0.0463, 0.3322, 0.8683], ["H", "2i", 0.1738, 0.936, 0.559], ["H", "2i", 0.1998, 0.8553, 0.3045], ["H", "2i", 0.2238, 0.6558, 0.0983], ["H", "2i", 0.2494, 0.7328, 0.793], ["H", "2i", 0.3122, 0.0364, 0.6797]], "relaxed_in": "r²SCAN+rVV10", "starting_structure": "a measured one from the Crystallography Open Database"}, "values": {"mean_charges_e": {"Pt": 0.71, "Au": 0.3, "C": 0.58, "N": -1.25, "H": 0.26}, "charges_of_unlike_sites_e": {"C1": 0.3, "C2": 0.32, "C3": 0.85, "C4": 0.85, "N1": -1.06, "N2": -1.09, "N3": -1.42, "N4": -1.43, "H1": 0.47, "H2": 0.07, "H3": 0.44, "H4": 0.04, "H5": 0.05, "H6": 0.45, "H7": 0.46, "H8": 0.05}, "mean_basin_volumes_Å3": {"Pt": 18.5, "Au": 29.1, "C": 9.5, "N": 16.5, "H": 4.7}}, "ground_state": {"method": "r²SCAN+rVV10", "program": "our DFT code", "energy_above_hull_meV_per_atom": 173, "magnetic_order": "none"}, "notes_on_the_results": {"notes": ["The remaining notes are on the crystal's structure and ground state.", "In our tests on crystals of molecules, so narrow a gap in r²SCAN+rVV10 was typically 25 to 40% narrower than HSE06's."]}, "run_times": {"this_property": ["Our DFT code, r²SCAN+rVV10 single point with Bader charges (35 atoms, 120 k-points): 27 s on 16 vCPUs (Intel Xeon)."]}}